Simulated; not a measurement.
{"formula": "Ti2PdGe2", "space_group": "C2/m", "property": "electric field gradients and quadrupole couplings", "method": {"name": "r²SCAN", "program": "our DFT code", "known_error": "In our tests on 74 crystals, 83 quadrupole couplings of various elements lay typically 10% from the measured ones, and within 25% four times in five, though small ones can be far off."}, "notes": ["The gradients are for atoms at rest. Vzz is the tensor's principal value of largest size. A coupling is the size of eQVzz/h, for the isotope's tabulated quadrupole moment Q (Stone, IAEA, INDC(NDS)-0833, 2021). A site's number counts its element's sites in the structure's order.", "The gradient at Pd is what is left of large parts that cancel. In our repeats of gradients over 0.3 × 10²¹ V/m² that passed our other checks, our DFT code's and VASP's sizes differed by over a quarter at 3 of 36 sites of Pd and 12 of 55 of Pt."], "caution": "Some of these results are doubtful; see the notes after them.", "values": {"sites": {"Ti1": {"Vzz_1e21_V_per_m2": 1.42, "asymmetry": 0.78, "Vzz_axis": "at 71° to its shortest bond (to Ge)", "isotope": "49Ti", "quadrupole_coupling_size_MHz": 8.46, "highest_NQR_line_MHz": 1.7}, "Ti2": {"Vzz_1e21_V_per_m2": -2.45, "asymmetry": 0.03, "Vzz_axis": "at 48° to its shortest bond (to Ge)", "isotope": "49Ti", "quadrupole_coupling_size_MHz": 14.6, "highest_NQR_line_MHz": 3.13}, "Pd": {"Vzz_1e21_V_per_m2": -2.46, "asymmetry": 0.32, "isotope": "105Pd", "quadrupole_coupling_size_MHz": 39.3, "highest_NQR_line_MHz": 11.6}, "Ge1": {"Vzz_1e21_V_per_m2": 4.93, "asymmetry": 0.95, "isotope": "73Ge", "quadrupole_coupling_size_MHz": 23.4, "highest_NQR_line_MHz": 3.59}, "Ge2": {"Vzz_1e21_V_per_m2": 8.18, "asymmetry": 0.35, "isotope": "73Ge", "quadrupole_coupling_size_MHz": 38.8, "highest_NQR_line_MHz": 6.4}}}, "structure": {"cell": {"a": 10.078, "b": 3.907, "c": 9.188, "beta": 117.81}, "sites": [["Ti", "4i", 0.0114, 0, 0.1842], ["Ti", "4i", 0.1871, 0, 0.5957], ["Pd", "4i", 0.2895, 0, 0.1427], ["Ge", "4i", 0.3662, 0, 0.918], ["Ge", "4i", 0.4599, 0, 0.6112]], "relaxed_in": "r²SCAN", "starting_structure": "a guess, made by putting other elements into a known structure and scaling its cell"}, "ground_state": {"method": "r²SCAN", "program": "our DFT code", "energy_above_hull_meV_per_atom": 108, "magnetic_order": "none"}, "notes_on_the_results": {"notes": ["At Pd, Ge1 and Ge2, a coarser mesh of k-points may change the gradient by up to a quarter, or by 0.04 × 10²¹ V/m² where it is small.", "Where the asymmetry is near 1, Vzz's sign and axis say little."]}, "run_times": {"this_property": ["Our DFT code, r²SCAN single point with electric field gradients, 2 runs (10 atoms): 31 s (1,323 k-points) and 45 s (2,688 k-points) on 16 vCPUs (AMD EPYC)."]}}